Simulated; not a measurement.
{"formula": "Y2MnSi", "space_group": "Amm2", "property": "magnetic ground state among collinear orders", "method": {"name": "r²SCAN", "program": "dft", "known_error": "On metals of V to Ni other than oxides and halides in our tests, it told rightly whether a magnet has a net moment or is an antiferromagnet in 82 of 96, made strong magnets' net moments 14% too large on average, and gave moments to 13 of 22 that have no magnetic order. Its competing phases and elements may have used any of our builds. Put on one zero, their energies agreed within 0.13 meV per atom in nine of ten, but about one magnetic run in fifty ended in another state."}, "notes": ["The moments are spins alone, and a site's is that within a sphere whose radius is about 0.4 of its atom's shortest bond.", "A label such as Y1 counts that element's sites, in the structure's order.", "Moments that are too large can reverse the polarisation's sign, as they do in iron.", "In our tests r²SCAN made most magnetic metals' net moments too large, a few by over half. A weak moment can be several times too large, and even a large one may not be real."], "caution": "Some of these results are doubtful; see the notes after them.", "values": {"magnetic_order": "ferromagnetic", "kind_of_order_is_decided_in_this_method": true, "net_moment_μB_per_formula_unit": 3.23, "magnetisation_T": 0.4, "site_moments_μB": {"Y1": -0.12, "Y2": -0.18, "Mn": 3.77}, "spin_polarisation_at_fermi_level_percent": -38, "list_of_orders": [{"order": "parallel spins", "energy_meV_per_magnetic_atom": 0}, {"order": "spins opposed in none of the Mn–Mn pairs at 4.08 Å, none at 4.14 Å and half at 5.92 Å", "energy_meV_per_magnetic_atom": 12.7}, {"order": "spins opposed in none of the Mn–Mn pairs at 4.08 Å, none at 4.14 Å and all at 5.92 Å", "energy_meV_per_magnetic_atom": 35}, {"order": "spins opposed in none of the Mn–Mn pairs at 4.08 Å, all at 4.14 Å and none at 5.92 Å", "energy_meV_per_magnetic_atom": 147}, {"order": "spins opposed in all of the Mn–Mn pairs at 4.08 Å, none at 4.14 Å and half at 5.92 Å", "energy_meV_per_magnetic_atom": 185}]}, "structure": {"cell": {"a": 4.143, "b": 4.073, "c": 11.121}, "sites": [["Y", "2a", 0, 0, 0], ["Y", "2b", 0.5, 0, 0.2853], ["Mn", "2a", 0, 0, 0.7081], ["Si", "2b", 0.5, 0, 0.5746]], "relaxed_in": "r²SCAN", "starting_structure": "a calculated one from the Alexandria database"}, "ground_state": {"method": "r²SCAN", "program": "dft", "energy_above_hull_meV_per_atom": 38}, "notes_on_the_results": {"notes": ["By their coarse meshes of k-points, the list's energies can be several meV off.", "The polarisation is averaged over about 0.1 eV, and is negative since it favours the minority spin.", "This is the lowest state found from seven collinear starts. The list's distances and energies, per Mn, are from rougher runs with fewer k-points, on the structure relaxed from parallel spins. With the two compared states relaxed and with the full k-points, the best other state lies 11.3 meV per Mn higher. The best other state turns over less often than the simplest orders do, as with two layers up and two down, or unevenly, as with one spin in four. Against parallel spins, the lowest of the simplest lies at +33 meV per Mn with the full k-points. The list leaves out further states, from +181 up."]}}